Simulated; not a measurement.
{"formula": "LiTl3U2Se6", "space_group": "C2/m", "property": "Bader charges", "method": {"name": "r²SCAN+rVV10, with Bader's analysis of the density", "program": "our DFT code", "known_error": "In our tests on over 100 crystals, our DFT code's and VASP's mean charges of an element differed by 0.01 e in the median, and by about 0.3 e at most, in perchlorates, where our DFT code's match a calculation with all the electrons."}, "notes": ["A Bader charge is not an oxidation state: in a salt it's usually smaller, and in an alloy it also counts how the atoms share the space.", "Our own script averages the atoms' charges, and gives any maximum of the density on a bond between two like atoms of a non-metal or metalloid to those atoms.", "Electrons between the atoms, as in an electride, count as an atom's unless the density has a maximum there.", "The values leave out spin–orbit coupling.", "The remaining notes are on the crystal's structure and ground state.", "A partly filled 5f shell has several states in r²SCAN, and a calculation can end in one that is up to 0.1 eV per atom above the lowest, with another gap and another ranking of the magnetic orders.", "The ground state's moments on uranium are the spins alone, without the orbital moments that spin–orbit coupling brings. The real moments on uranium, and their order, may be quite different, or they may vanish.", "r²SCAN puts the filled 5f levels of uranium too high and the empty ones too low, which can close a gap, and then makes its magnetic order unreliable.", "r²SCAN+rVV10 can give a metal moments that are too large, or that the real one lacks, and can choose the wrong order."], "caution": "The crystal's structure or ground state is in some doubt; see the notes after the results.", "structure": {"cell": {"a": 7.159, "b": 12.404, "c": 8.02, "beta": 107.02}, "sites": [["Li", "2a", 0, 0, 0], ["Tl", "2d", 0, 0.5, 0.5], ["Tl", "4h", 0, 0.1614, 0.5], ["U", "4g", 0, 0.3331, 0], ["Se", "4i", 0.2747, 0, 0.8007], ["Se", "8j", 0.2415, 0.1731, 0.2085]], "relaxed_in": "r²SCAN+rVV10", "starting_structure": "a calculated one from the Alexandria database"}, "values": {"mean_charges_e": {"Li": 0.91, "Tl": 0.56, "U": 1.93, "Se": -1.08}, "mean_basin_volumes_Å3": {"Li": 4.4, "Tl": 30.6, "U": 20.8, "Se": 33.8}}, "ground_state": {"method": "r²SCAN+rVV10", "program": "our DFT code", "energy_above_hull_meV_per_atom": 0, "magnetic_order": "ferromagnetic"}, "notes_on_the_results": {"notes": ["The remaining notes are on the crystal's structure and ground state.", "The gap depends on the magnetic order: on the k-points of the final runs in r²SCAN+rVV10, an order with opposed spins at +14.9 meV per U has a gap of about 0.4 eV, where the given order has none.", "The ground state's bands, in r²SCAN+rVV10, touch or overlap only slightly, and that functional can close a real gap."]}, "run_times": {"this_property": ["Our DFT code, r²SCAN+rVV10 single point with Bader charges (12 atoms, 294 k-points, spin-polarised): 2.1 min on 16 vCPUs (Intel Xeon)."]}}